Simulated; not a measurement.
{"formula": "CaSnVO5", "space_group": "C2/c", "property": "refractive index and optical absorption", "method": {"name": "r²SCAN+U by independent particles, moved to HSE06's gap, without excitons, local fields, phonons or spin–orbit coupling", "program": "dft", "known_error": "We have no test on magnets, and in our tests on 54 other crystals with direct gaps over 1.2 eV, it missed the refractive index measured below the gap by 3% on average."}, "notes": ["The onsets share the error of HSE06's gap. In our tests on seven magnetic oxides of Ti or V, HSE06's gap was 0.9 to 2.2 eV wider than the measured one.", "Coordinates of k are in the reciprocal axes of the conventional cell.", "The remaining notes are on the crystal's structure and ground state.", "r²SCAN+U can choose the wrong magnetic order, or give one to a crystal that really has none.", "A U can give moments to a compound with one d electron that really has none, as it does the metal SrVO₃, and VO₂, whose ions really pair."], "caution": "Some of these results are doubtful; see the notes after them.", "structure": {"cell": {"a": 6.693, "b": 9.251, "c": 7.298, "beta": 112.14}, "sites": [["Ca", "4e", 0, 0.3305, 0.25], ["Sn", "4a", 0, 0, 0], ["V", "4e", 0, 0.6768, 0.25], ["O", "4e", 0, 0.0856, 0.25], ["O", "8f", 0.111, 0.2045, 0.6177], ["O", "8f", 0.1743, 0.4462, 0.9252]], "relaxed_in": "r²SCAN+U (U = 1 eV on V)", "starting_structure": "a calculated one from the Alexandria database"}, "values": {"refractive_index_at_long_wavelengths": 1.92, "electronic_permittivity": 3.7, "refractive_index_at_589_nm": 1.97, "refractive_index_at_589_nm_by_polarisation": {"at 31° from c": 1.92, "at 53° from a": 1.96, "along b": 2.03}, "birefringence_at_long_wavelengths": 0.098, "birefringence_at_589_nm": 0.107, "abbe_number": 23, "onset_of_direct_absorption_at_1_per_μm_eV": 2.92, "onset_above_band_gap_eV": 0.08, "onset_of_direct_absorption_at_10_per_μm_eV": 3.74, "direct_absorption_at_589_nm_per_μm": 0, "efficiency_of_an_ideal_solar_cell_0.5_μm_thick_by_direct_absorption_percent": 3.6}, "ground_state": {"method": "r²SCAN+U", "program": "dft", "energy_above_hull_meV_per_atom": 52, "magnetic_order": "antiferromagnetic"}, "notes_on_the_results": {"notes": ["Every transition is moved up by 1.66 eV, which makes the least direct gap 2.92 eV, as in HSE06. The band gap in HSE06 is 2.84 eV, and without phonons nothing is absorbed between the two.", "The transition across r²SCAN+U's least direct gap, at the zone-boundary point k = (0, 0, 0.5), is weak: its Kane energy 2|p|²/m is 0.02 eV, as a mean over polarisations. No transition at that point up to 3.0 eV higher has a mean Kane energy of 1 eV.", "Some polarisation reaches 1 per μm at 2.92 eV, but from 3.31 to 3.64 eV none does, and only at 3.68 eV do they all. The first polarisation lies along b and the last perpendicular to the ab plane, 90° apart. In between, the strongest absorption falls back to 0.00 per μm, at 3.54 eV.", "Up to 10 eV, the mean ε₂, smoothed, has peaks of 0.29 at 3.0 eV, 0.94 at 3.8 eV and 5.0 at 8.2 eV.", "Sunlight (AM1.5G) offers 2.8 mA/cm² above the band gap of 2.84 eV, of which a film 500 nm thick on a mirror, with no reflection at its front, absorbs 1.6 by direct transitions. With only the radiative loss of a perfect absorber with that gap, a film's efficiency would be 3.6%. That is as uncertain as the absorption near the edge.", "The shift exceeds the gap that it corrects, so the strength of the absorption near the edge is uncertain. Where that absorption is strong, the index is uncertain too, even at long wavelengths. In a magnet one shift for all transitions is crude, and those within an ion's own shell, which colour many such crystals, are missing.", "A weaker band lies below the main absorption, and the onset at 1 per μm may be either's."]}, "run_times": {"this_property": ["HSE06 single point with band energies (16 atoms, 45 k-points, bands at 6 k-points, spin-polarised): 81 s on 16 vCPUs (AMD EPYC).", "r²SCAN+U single point with independent-particle optics, 2 runs (16 atoms, 192 k-points, spin-polarised): 83 s (1 k-point for the optics, 41 empty bands) and 12 min (67 empty bands) on 16 vCPUs (AMD EPYC).", "Together these used 4.1 vCPU-hours."]}}